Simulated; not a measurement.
{"formula": "K2Ga2O(PO4)2", "space_group": "P-1", "property": "spin–orbit splittings at the band edges", "method": {"name": "r²SCAN with spin–orbit coupling", "program": "dft", "known_error": "In our tests on 11 semiconductors with no atom heavier than tellurium, r²SCAN's split-off energies were typically 5% under the measured ones (in Carrier and Wei, arXiv:cond-mat/0403409), while its gaps are usually too narrow, and its spin splittings have had only one test against measurement (Sakano et al., arXiv:1205.3005)."}, "notes": ["The bands, and so the gap, were made self-consistent with spin–orbit coupling, with no atom moved.", "The crystal has an inversion, which with time reversal keeps every level twofold, so no band's spins are split.", "Coordinates of k are in the reciprocal axes of the conventional cell.", "The remaining notes are on the crystal's structure and ground state.", "The gap in r²SCAN is typically 20 to 30% too narrow, by our tests."], "values": {"r²SCAN_gap_without_the_coupling_eV": 4.73, "r²SCAN_gap_with_the_coupling_eV": 4.73, "valence_top_at": "zone-boundary point k = (−0.5, 0.5, 0.5)", "conduction_bottom_at": "Γ", "valence_spin_splitting_meV": 0, "valence_spin_splitting_coefficient_α_eV_Å": 0, "conduction_spin_splitting_meV": 0, "conduction_spin_splitting_coefficient_α_eV_Å": 0}, "structure": {"cell": {"a": 4.836, "b": 7.269, "c": 7.291, "alpha": 98.68, "beta": 106.24, "gamma": 109.82}, "sites": [["K", "2i", 0.1869, 0.8227, 0.6481], ["Ga", "2i", 0.1755, 0.247, 0.9778], ["P", "2i", 0.3735, 0.6671, 0.2496], ["O", "1a", 0, 0, 0], ["O", "2i", 0.0521, 0.6829, 0.2265], ["O", "2i", 0.3882, 0.2052, 0.5517], ["O", "2i", 0.3105, 0.4376, 0.2172], ["O", "2i", 0.4638, 0.7379, 0.0741]], "relaxed_in": "r²SCAN", "starting_structure": "a calculated one from the Open Quantum Materials Database"}, "ground_state": {"method": "r²SCAN", "program": "dft", "energy_above_hull_meV_per_atom": 25, "magnetic_order": "none"}, "notes_on_the_results": {"notes": ["Without the coupling, neither edge is a threefold level that lies clear of the other bands, so no split-off energy is given."]}, "run_times": {"this_property": ["r²SCAN+SOC single point with band energies (15 atoms, 60 k-points, with a search for the band edges over many further k-points): 30 s on 16 vCPUs (Intel Xeon)."]}}